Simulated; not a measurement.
{"formula": "TlCl", "space_group": "Fm-3m", "property": "band gap under pressure", "method": {"name": "r²SCAN+rVV10, from cells of slightly less and more volume with the shape and atoms relaxed, at 0 K", "program": "dft", "known_error": "In our tests of r²SCAN on nine mostly stiff crystals without moments, the gap's dE/d ln V was on average 1.0 eV from the measured one and its dE/dP 7 meV per GPa, though a soft crystal's error per GPa can be many times that."}, "notes": ["The slopes leave out spin–orbit coupling, which can change them.", "The remaining notes are on the crystal's structure and ground state.", "A real form can lie above another if it is made at high pressure or temperature. DFT can also misrank two forms, as r²SCAN puts rutile above anatase, and hcp Co above bcc.", "Without spin–orbit coupling, the gap in r²SCAN+rVV10 of a halide of Tl or Pb is typically about 10% too narrow.", "With spin–orbit coupling a gap in r²SCAN+rVV10 is usually too narrow, so it needn't be nearer the real one than the gap without."], "structure": {"cell": {"a": 6.363}, "sites": [["Tl", "4a", 0, 0, 0], ["Cl", "4b", 0.5, 0.5, 0.5]], "relaxed_in": "r²SCAN+rVV10", "starting_structure": "a calculated one from the Materials Project"}, "values": {"gap_slope_with_pressure_meV_per_GPa": -159, "gap_slope_with_log_volume_eV": 3.94, "least_direct_gap_slope_with_log_volume_eV": 3.94, "hydrostatic_bulk_modulus_GPa": 24.8}, "measured": ["Measured on TlCl (Pm-3m): bulk modulus 24 GPa (adiabatic).", "Measured on TlCl (Pm-3m): bulk modulus 23.8 GPa.", "Measured on TlCl (cubic, Pm-3m): bulk modulus 23.56 GPa."], "ground_state": {"method": "r²SCAN+rVV10", "program": "dft", "energy_above_hull_meV_per_atom": 39, "band_gap_eV": 2.51, "band_gap_with_spin_orbit_eV": 2.29, "magnetic_order": "none"}, "notes_on_the_results": {"notes": ["With 2% less and more volume (steps of 0.02 in ln V), and the shape and atoms relaxed, the pressure changes by +0.52 and −0.47 GPa, which is a bulk modulus of 24.8 GPa.", "The r²SCAN+rVV10 gap changes by −80 meV when squeezed and by +77 meV when stretched, so dE/d ln V is 3.94 eV and dE/dP is −158.9 meV per GPa.", "The gap stays direct, so the least direct gap has nearly the same slope.", "The remaining notes are on the crystal's structure and ground state.", "The crystal lies 39 meV per atom above another structure of this formula, a measured one (COD 9008794) in space group Pm-3m."]}, "run_times": {"this_property": ["r²SCAN+rVV10 relaxation in a fixed cell, 3 runs (2 atoms, 9×9×9 k-mesh, 1 step): 5 to 6 s each on 4 vCPUs (AMD EPYC), summing to 17 s.", "r²SCAN+rVV10 single point with band energies, 3 runs (2 atoms, 5×5×5 k-mesh, bands at 33 k-points): 5 s each on 4 vCPUs (AMD EPYC), summing to 15 s.", "Together these used 2.1 vCPU-minutes."]}}